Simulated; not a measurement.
{"formula": "BiInO4", "space_group": "P2/c", "property": "spin–orbit splittings at the band edges", "method": {"name": "r²SCAN with spin–orbit coupling", "program": "dft", "known_error": "In our tests on 11 semiconductors with no atom heavier than tellurium, r²SCAN's split-off energies were typically 5% under the measured ones (in Carrier and Wei, arXiv:cond-mat/0403409), while its gaps are usually too narrow, and its spin splittings have had only one test against measurement (Sakano et al., arXiv:1205.3005)."}, "notes": ["The bands, and so the gap, were made self-consistent with spin–orbit coupling, with no atom moved.", "The crystal has an inversion, which with time reversal keeps every level twofold, so no band's spins are split.", "Coordinates of k are in the reciprocal axes of the conventional cell.", "The remaining notes are on the crystal's structure and ground state.", "The ground state's two gaps alone don't show whether spin–orbit coupling has inverted the bands.", "The gap of an oxide of Zn, Cd, In or tetravalent Sn in r²SCAN is often half the real one."], "structure": {"cell": {"a": 4.947, "b": 5.876, "c": 5.395, "beta": 91.66}, "sites": [["Bi", "2e", 0, 0.1746, 0.25], ["In", "2f", 0.5, 0.6725, 0.25], ["O", "4g", 0.2277, 0.0991, 0.9301], ["O", "4g", 0.2663, 0.3965, 0.4183]], "relaxed_in": "r²SCAN", "starting_structure": "a calculated one from the Open Quantum Materials Database"}, "values": {"r²SCAN_gap_without_the_coupling_eV": 0.23, "r²SCAN_gap_with_the_coupling_eV": 0.26, "valence_top_at": "near k = (0.08, 0.5, 0.21)", "conduction_bottom_at": "Γ", "valence_spin_splitting_meV": 0, "valence_spin_splitting_coefficient_α_eV_Å": 0, "conduction_spin_splitting_meV": 0, "conduction_spin_splitting_coefficient_α_eV_Å": 0}, "ground_state": {"method": "r²SCAN", "program": "dft", "energy_above_hull_meV_per_atom": 28, "magnetic_order": "none"}, "notes_on_the_results": {"notes": ["Without the coupling, neither edge is a threefold level that lies clear of the other bands, so no split-off energy is given."]}, "run_times": {"this_property": ["r²SCAN+SOC single point with band energies (12 atoms, 96 k-points, with a search for the band edges over many further k-points): 8 s on 16 vCPUs (AMD EPYC)."]}}